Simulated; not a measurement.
{"molecule": "MoBr2", "what": "The cross section and rate for the ionisation of molybdenum dibromide by electrons, with its polarisability, in the gas", "formula": "Br2Mo", "about": "Each species is calculated as one molecule in vacuum, in its lowest form found. Molecules are chosen to fill series, and some have never been made.", "series": ["The ions of MBr2, in the gas", "The ions of MoBrX, in the gas", "The ions of MoX2, in the gas", "The ions of MoOₙBr2, in the gas", "The ions of Mo(NtBu)ₙBr2, in the gas", "The ions of MoCpₙBr2, in the gas", "The ions of MoCp₂₋ₙBrₙ, in the gas", "The ions of MoClₙBr2, in the gas", "The ions of MoCl₂₋ₙBrₙ, in the gas", "The ions of MoBrₙ, in the gas", "The ions of MoBr2(CO)ₙ, in the gas"], "method": {"structure": "The lowest form found of the neutral, a quintet, from starts that the learned potential OrbMol-v2 proposed. It was relaxed in ωB97X-D3(BJ), in PySCF.", "cross_section": "The binary-encounter-Bethe (BEB) model of Kim and Rudd (Phys. Rev. A 50, 3954), a formula with no fitted constant, on the binding and kinetic energies of Hartree–Fock orbitals from PySCF 2.15.1. Those are in def2-TZVP. The level with the largest share (80%) of the orbital that ωB97X-D3(BJ)'s ion lacks is moved to ωB97M-V's vertical ionisation energy, as is any that lies above that, and the others keep Hartree–Fock's energies, which are often too deep. The rates depend strongly on those levels, so they're rougher than the peak. It's the total over all the ions that a collision gives, but leaves out excitation followed by autoionisation. Orbitals of like energies are listed together. Atoms beyond Ne have that basis uncontracted, and SBKJC core potentials, after Huo and Kim (Chem. Phys. Lett. 319, 576). Ionisation from those cores is left out.", "on_G₀W₀'s_levels": "The same sum, on ωB97X-D3(BJ)'s orbitals in that basis, with their binding energies from PySCF's G₀W₀ (density-fitted, by analytic continuation), and with no level moved. Each estimates a band of the photoelectron spectrum, without spin–orbit coupling, though beyond about 20 eV a real band often breaks up into satellites. Levels that DFT puts deeper than 40 eV only keep DFT's energies, and are marked so. A level's make-up is Löwdin's, in the free atoms' orbitals. Each spin has levels of its own, which only roughly stand for the ion's multiplets.", "dipole_and_polarisability": "ωB97M-V without its VV10 term, in PySCF, with all electrons in x2c-TZVPPall and diffuse functions. The polarisability is the electronic part alone, from the dipole in small static fields."}, "checks_against_measurements": ["On 1 measured peak cross section of a transition metal's compound, BEB on Hartree–Fock's levels is off by 0.30 Å² (2.0%), but that is too few to judge. BEB on G₀W₀'s levels is off by 9.7%.", "The rates, and the cross sections away from the peak, aren't checked.", "On 23 measured first photoelectron bands of transition metals' compounds (mostly closed shells), G₀W₀ is off by a mean of 0.25 eV (2.6%) and at most 0.7 eV, which passes the limit of 5% that was set beforehand. Their deeper levels aren't checked.", "On 16 measured polarisabilities (of hydrides, halides, three metallocenes and OsO4), ωB97M-V is off by a mean of 0.31 Å³ (3.6%), which passes the limit of 6% that was set beforehand, as do its trends. It had no case like this one, so this counts as unchecked."], "vertical_ionisation_energy_eV": {"ωB97M-V": 8.71, "PBE0-D3(BJ)": 8.57, "r²SCAN-D4": 8.4, "B2GP-PLYP-D3(BJ)": 8.45, "CCSD(T)": 8.53}, "Hartree–Fock_orbitals_[binding_eV,kinetic_eV,electrons]": [[9.9, 33.8, 1, "moved to the ionisation energy"], [10.1, 29.3, 1], [11.1, 25.8, 1], [11.1, 29.4, 1], [11.3, 17.5, 4], [11.5, 17.2, 1], [12.3, 22.9, 2], [13.0, 20.0, 1], [13.0, 43.8, 2], [13.8, 40.3, 1], [14.3, 35.3, 1], [27.4, 14.1, 4], [47.1, 51.4, 1], [48.5, 50.5, 2], [54.9, 49.6, 3], [80.2, 33.1, 1], [85.4, 32.4, 1]], "BEB_cross_section_Å²": {"10 eV": 0.116, "12 eV": 0.736, "15 eV": 2.98, "20 eV": 6.34, "30 eV": 10.1, "50 eV": 12.5, "70 eV": 12.8, "100 eV": 12.0, "200 eV": 9.2, "500 eV": 5.25, "1000 eV": 3.15}, "its_peak": {"eV": 64, "Å²": 12.8}, "BEB_rate_coefficient_for_Maxwellian_electrons_m³_per_s": {"kT = 2 eV": {"value": 4.7e-16, "with_the_methods'_highest_and_lowest_ionisation_energies": [4.7e-16, 5e-16]}, "kT = 3 eV": {"value": 3.7e-15, "with_the_methods'_highest_and_lowest_ionisation_energies": [3.7e-15, 3.8e-15]}, "kT = 5 eV": {"value": 2.2e-14, "with_the_methods'_highest_and_lowest_ionisation_energies": [2.2e-14, 2.3e-14]}, "kT = 10 eV": {"value": 1e-13, "with_the_methods'_highest_and_lowest_ionisation_energies": [1e-13, 1.1e-13]}}, "on_G₀W₀'s_levels": {"G₀W₀_levels_[binding_eV,kinetic_eV,electrons,make-up]": [[8.6, 43.2, 1, "50% Mo 4d, 49% Br 4p"], [9.0, 34.4, 1, "44% Mo 4d, 27% Br 4p"], [9.7, 44.9, 2, "72% Mo 4d, 26% Br 4p"], [10.9, 18.1, 4, "95% Br 4p"], [11.0, 17.6, 1, "94% Br 4p"], [11.4, 25.9, 2, "68% Br 4p, 30% Mo 4d"], [11.7, 23.4, 1, "82% Br 4p"], [11.9, 29.5, 1, "51% Br 4p, 48% Mo 4d"], [12.0, 25.5, 1, "74% Br 4p, 23% Mo 4d"], [12.4, 21.0, 1, "80% Br 4p"], [12.8, 27.2, 1, "63% Br 4p, 31% Mo 4d"], [23.6, 14.4, 4, "92% Br 4s"], [43.8, 50.9, 1, "100% Mo 4p", "DFT's"], [44.8, 50.3, 2, "99% Mo 4p", "DFT's"], [47.5, 50.0, 3, "100% Mo 4p", "DFT's"], [71.9, 33.2, 1, "99% Mo 4s", "DFT's"], [74.4, 33.0, 1, "99% Mo 4s", "DFT's"]], "BEB_cross_section_Å²": {"10 eV": 0.222, "12 eV": 1.28, "15 eV": 4.07, "20 eV": 7.73, "30 eV": 11.8, "50 eV": 14.4, "70 eV": 14.5, "100 eV": 13.6, "200 eV": 10.3, "500 eV": 5.84, "1000 eV": 3.49}, "its_peak": {"eV": 61, "Å²": 14.6}, "BEB_rate_coefficient_for_Maxwellian_electrons_m³_per_s": {"kT = 2 eV": 6.9e-16, "kT = 3 eV": 5e-15, "kT = 5 eV": 2.8e-14, "kT = 10 eV": 1.3e-13}, "agreement": "Its first level, at 8.62 eV, is 1% below ωB97M-V's vertical ionisation energy without its spin–orbit shift. Its peak is 14% above that on Hartree–Fock's levels, and its rate at kT = 3 eV is 36% above theirs."}, "in_ωB97M-V": {"dipole_moment_D": 2.74, "mean_polarisability_Å³": 13.2}, "atoms_in_ωB97X-D3(BJ)_Å": "Mo 0.000 0.000 0.000; Br 2.310 0.612 0.263; Br -1.742 1.053 -1.278", "run_times": ["ωB97X-D3(BJ) relaxations of a neutral species, with its vibrations, and its single points in four functionals and with spin–orbit coupling, and its ions at that structure, its Hartree–Fock orbitals and its dipole in small fields, in PySCF (3 atoms): 620 s on 4 vCPUs (AMD EPYC).", "ωB97X-D3(BJ) single points of a neutral and its cation, with the neutral's Hartree–Fock orbitals and G0W0 levels, in PySCF (3 atoms): 61 s on 4 vCPUs (Intel Xeon)."]}